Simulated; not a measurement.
{"formula": "DyCuGe", "space_group": "P6_3mc", "property": "sound speeds, the Debye temperature, and rough estimates of the thermal conductivity", "method": {"name": "Christoffel's equation for sound, starting from the crystal as relaxed in LDA", "program": "dft", "run_in": "LDA", "by_quantity": ["Debye temperature, longitudinal speed of sound, transverse speed of sound: LDA, from the elastic constants"], "in_general": "The elastic constants, from strained cells in the ground state's own method, give the speeds and the Debye temperature. Cahill's model gives the conductivity of a glass, and Slack's formula a rough one for the crystal, with no scattering calculated and the anharmonicity guessed from Poisson's ratio. In our test on 51 measured crystals, with r²SCAN's elastic constants, Slack's was typically off by a factor of 2.6, either way. The ground state's own program gives the stresses. Our own scripts fit the elastic constants to them, and apply the published formulas.", "caveats": ["Our PAW files hold the 4f electrons of Dy in the core, as those of a trivalent ion, so its 4f moments and levels are left out unless a method treats that shell by name."]}, "structure": {"cell": {"a": 4.166, "c": 6.985}, "sites": [["Dy", "2a", 0, 0, 0], ["Cu", "2b", "1/3", "2/3", 0.2111], ["Ge", "2b", "1/3", "2/3", 0.7754]], "relaxed_in": "LDA", "starting_structure": "a calculated one from the Materials Project"}, "values": {"longitudinal_sound_speed_of_a_polycrystal_in_km/s": 4.63, "shear_sound_speed_of_a_polycrystal_in_km/s": 2.7, "Debye_mean_of_the_sound_speeds_in_km/s": 2.97, "highest_sound_speed_in_any_direction_in_km/s": 4.9, "lowest_sound_speed_in_any_direction_in_km/s": 2.21, "acoustic_impedance_of_a_polycrystal_in_MRayl": 43.7, "Debye_temperature_from_the_elastic_constants_in_K": 340, "least_lattice_thermal_conductivity_at_300_K_by_Cahill's_model_in_W/(m_K)": 0.76, "lattice_thermal_conductivity_at_300_K_by_Slack's_formula_in_W/(m_K)": null}, "notes_on_the_results": {"notes": ["Sound, from the elastic constants by the DFT code's LDA: in a polycrystal 4.63 km/s lengthwise and 2.70 in shear, from a bulk modulus of 111 GPa, a shear modulus of 68.6 GPa and a density of 9.45 g/cm³. Its acoustic impedance is 43.7 MRayl.", "The three waves' speeds in km/s are 4.85, 3.01 and 2.74 along a; 3.70, 3.01 and 3.01 along c. Over all directions they range from 2.21 to 4.90.", "Debye temperature: 340 K, from a mean speed of 2.97 km/s, which is over the single crystal's directions and weights the slowest waves most.", "Cahill's model gives 0.76 W/(m K) at 300 K for the conductivity that its lattice would have as a glass, which is roughly the least that it could have.", "In LDA it is a metal, whose electrons carry and scatter heat, so Slack's estimate is left out."]}, "run_times": {"this_calculation": ["LDA relaxation in a fixed cell for the elastic constants, 4 runs (6 atoms, 2,560 k-points): from 47 s (4 steps) to 4.3 min (6 steps) on 16 vCPUs (Intel Xeon), summing to 8.7 min."]}}